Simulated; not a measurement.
{"series": "Exchange of hydroxide, oxide or water for NH₃, to give M(IV) with 1 × ammonia, at a net charge of +2", "what_changes": "the element M", "about": "These values are gathered from the members' own records, and the series may have further members that aren't given here. A pair of members is compared in the methods that have both. The methods disagree on it if two put it in opposite orders, each by more than any stated margin, and it's otherwise too close to tell if one is within that margin. Signs are counted likewise. A percentage is null where the mean size is within the margin. Agreement between methods doesn't show that they're right.", "quantities": [{"quantity": "log₁₀ K of exchange, with 12 outer waters", "methods_and_checks": ["Single points in def2-TZVPD and SMD water, with any CCSD(T) in a local approximation (DLPNO) and near its basis limit, on B3LYP-D4's structures and vibrations of the lowest forms that a learned potential proposed, at 25 °C. Any CCSD(T) has ωB97M-V's outer waters. All methods share their arrangements, which scatter by about 6 kJ/mol a solute, so small differences between members may be chance. We found too few measured constants of this sort to check it. As a rough guide, this is the check of our binding constants. Against 553 binding constants that were measured, or follow from measured constants, ωB97M-V's values with 12 outer waters were 2.5 powers of ten off on average (50% of their mean size), with a mean error of +1.8.", {"for": ["Ti"], "about": "The local approximation can err more for a metal's oxo ions than for other species. On seven such reactions it was within 0.04 eV of canonical CCSD(T) for four, and off by 1.0, 2.2 and 2.3 powers of ten for the rest, the last being for HMnO₄'s pKa with no outer waters, which it puts at −2.0 against the canonical −4.3 (about 50% off)."}], "members": [{"member": "Ti", "note": "[TiO(H₂O)₅]²⁺ + NH₃ ⇌ [TiO(NH₃)(H₂O)₄]²⁺ + H₂O.", "ωB97M-V": 7.0, "PBE0-D3(BJ)": 6.8, "r²SCAN-D4": 6.2, "CCSD(T)": 6.8}, {"member": "Zr", "note": "[Zr(OH)₂(H₂O)₆]²⁺ + NH₃ ⇌ [Zr(NH₃)(OH)₂(H₂O)₅]²⁺ + H₂O.", "ωB97M-V": -0.5, "PBE0-D3(BJ)": 0.7, "r²SCAN-D4": -0.4, "CCSD(T)": -0.3}, {"member": "Ru", "note": "[RuO(H₂O)₅]²⁺ + NH₃ ⇌ [RuO(NH₃)(H₂O)₄]²⁺ + H₂O.", "ωB97M-V": 9.0, "PBE0-D3(BJ)": 9.2, "r²SCAN-D4": 8.8}, {"member": "Hf", "note": "[Hf(OH)₂(H₂O)₆]²⁺ + NH₃ ⇌ [Hf(NH₃)(OH)₂(H₂O)₅]²⁺ + H₂O.", "ωB97M-V": 4.6, "PBE0-D3(BJ)": 4.0, "r²SCAN-D4": 3.5, "CCSD(T)": 4.7}], "agreement": {"margin": 0.5, "all methods": {"on_each_member's_sign": {"agree": 3, "disagree": 0, "too_close_to_tell": 1}, "on_each_pair's_order": {"agree": 6, "disagree": 0}}, "PBE0-D3(BJ) against ωB97M-V": {"on_each_member's_sign": {"agree": 3, "disagree": 0, "too_close_to_tell": 1}, "on_each_pair's_order": {"agree": 6, "disagree": 0}, "mean_difference": 0.15, "mean_absolute_difference_as_percent_of_the_mean_size": 10.4, "mean_absolute_difference_in_changes_between_members_as_percent_of_their_mean_size": 18.8}, "r²SCAN-D4 against ωB97M-V": {"on_each_member's_sign": {"agree": 3, "disagree": 0, "too_close_to_tell": 1}, "on_each_pair's_order": {"agree": 6, "disagree": 0}, "mean_difference": -0.5, "mean_absolute_difference_as_percent_of_the_mean_size": 10.4, "mean_absolute_difference_in_changes_between_members_as_percent_of_their_mean_size": 13.6}, "CCSD(T) against ωB97M-V": {"on_each_member's_sign": {"agree": 2, "disagree": 0, "too_close_to_tell": 1}, "on_each_pair's_order": {"agree": 3, "disagree": 0}, "mean_difference": 0.0333, "mean_absolute_difference_as_percent_of_the_mean_size": 4.1, "mean_absolute_difference_in_changes_between_members_as_percent_of_their_mean_size": 5.3}}}, {"quantity": "log₁₀ K of exchange, with no outer waters", "methods_and_checks": ["Single points in def2-TZVPD and SMD water, with any CCSD(T) in a local approximation (DLPNO) and near its basis limit, on B3LYP-D4's structures and vibrations of the lowest forms that a learned potential proposed, at 25 °C. Each species' form was chosen by ωB97M-V, allowing for outer waters, and so needn't be its lowest without them, or in another method. We found too few measured constants of this sort to check it. As a rough guide, this is the check of our binding constants. Against 553 binding constants that were measured, or follow from measured constants, ωB97M-V's values with no outer waters were 9.3 powers of ten off on average (185% of their mean size), with a mean error of +9.3.", {"for": ["Ti"], "about": "The local approximation can err more for a metal's oxo ions than for other species. On seven such reactions it was within 0.04 eV of canonical CCSD(T) for four, and off by 1.0, 2.2 and 2.3 powers of ten for the rest, the last being for HMnO₄'s pKa with no outer waters, which it puts at −2.0 against the canonical −4.3 (about 50% off)."}], "members": [{"member": "Ti", "note": "[TiO(H₂O)₅]²⁺ + NH₃ ⇌ [TiO(NH₃)(H₂O)₄]²⁺ + H₂O.", "ωB97M-V": 5.3, "PBE0-D3(BJ)": 6.0, "r²SCAN-D4": 5.4, "LC-ωPBE-D3(BJ)": 6.2, "CCSD(T)": 5.1}, {"member": "Zr", "note": "[Zr(OH)₂(H₂O)₆]²⁺ + NH₃ ⇌ [Zr(NH₃)(OH)₂(H₂O)₅]²⁺ + H₂O.", "ωB97M-V": 2.8, "PBE0-D3(BJ)": 3.5, "r²SCAN-D4": 2.8, "LC-ωPBE-D3(BJ)": 3.7, "CCSD(T)": 2.9}, {"member": "Ru", "note": "[RuO(H₂O)₅]²⁺ + NH₃ ⇌ [RuO(NH₃)(H₂O)₄]²⁺ + H₂O.", "ωB97M-V": 12.3, "PBE0-D3(BJ)": 13.5, "r²SCAN-D4": 12.8, "LC-ωPBE-D3(BJ)": 13.4}, {"member": "Hf", "note": "[Hf(OH)₂(H₂O)₆]²⁺ + NH₃ ⇌ [Hf(NH₃)(OH)₂(H₂O)₅]²⁺ + H₂O.", "ωB97M-V": 2.8, "PBE0-D3(BJ)": 3.6, "r²SCAN-D4": 2.8, "LC-ωPBE-D3(BJ)": 3.7, "CCSD(T)": 3.0}], "agreement": {"margin": 0.5, "all methods": {"on_each_member's_sign": {"agree": 4, "disagree": 0}, "on_each_pair's_order": {"agree": 5, "disagree": 0, "too_close_to_tell": 1}}, "PBE0-D3(BJ) against ωB97M-V": {"on_each_member's_sign": {"agree": 4, "disagree": 0}, "on_each_pair's_order": {"agree": 5, "disagree": 0, "too_close_to_tell": 1}, "mean_difference": 0.85, "mean_absolute_difference_as_percent_of_the_mean_size": 14.7, "mean_absolute_difference_in_changes_between_members_as_percent_of_their_mean_size": 5.2}, "r²SCAN-D4 against ωB97M-V": {"on_each_member's_sign": {"agree": 4, "disagree": 0}, "on_each_pair's_order": {"agree": 5, "disagree": 0, "too_close_to_tell": 1}, "mean_difference": 0.15, "mean_absolute_difference_as_percent_of_the_mean_size": 2.6, "mean_absolute_difference_in_changes_between_members_as_percent_of_their_mean_size": 5.2}, "LC-ωPBE-D3(BJ) against ωB97M-V": {"on_each_member's_sign": {"agree": 4, "disagree": 0}, "on_each_pair's_order": {"agree": 5, "disagree": 0, "too_close_to_tell": 1}, "mean_difference": 0.95, "mean_absolute_difference_as_percent_of_the_mean_size": 16.4, "mean_absolute_difference_in_changes_between_members_as_percent_of_their_mean_size": 1.9}, "CCSD(T) against ωB97M-V": {"on_each_member's_sign": {"agree": 3, "disagree": 0}, "on_each_pair's_order": {"agree": 2, "disagree": 0, "too_close_to_tell": 1}, "mean_difference": 0.0333, "mean_absolute_difference_as_percent_of_the_mean_size": 4.6, "mean_absolute_difference_in_changes_between_members_as_percent_of_their_mean_size": 16.0}}}, {"quantity": "the product's shortest bond from the centre to that ligand, in Å", "methods_and_checks": ["B3LYP-D4 in C-PCM water, with no outer waters. Each species' form was chosen by ωB97M-V, allowing for outer waters, and so needn't be its lowest without them, or in another method."], "members": [{"member": "Ti", "note": "In [TiO(NH₃)(H₂O)₄]²⁺.", "B3LYP-D4": 2.162}, {"member": "Zr", "note": "In [Zr(NH₃)(OH)₂(H₂O)₅]²⁺.", "B3LYP-D4": 2.361}, {"member": "Ru", "note": "In [RuO(NH₃)(H₂O)₄]²⁺.", "B3LYP-D4": 2.075}, {"member": "Hf", "note": "In [Hf(NH₃)(OH)₂(H₂O)₅]²⁺.", "B3LYP-D4": 2.348}]}]}